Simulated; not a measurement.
{"formula": "LaSnSb3", "space_group": "Pbcm", "property": "Mössbauer parameters", "of": {"nucleus": "121Sb"}, "method": {"name": "r²SCAN+rVV10", "program": "dft", "known_error": "In our tests its isomer shifts missed 16 measured ones by 0.5 mm/s on average, and its quadrupole couplings missed 83 measured ones of various elements, three of them Sb's, by 10% in the median."}, "notes": ["The parameters are for atoms at rest. Velocities are for the γ ray of 37.13 keV. The coupling is eQVzz, for the ground level's tabulated quadrupole moment Q of −543 mb (Stone, IAEA, INDC(NDS)-0833, 2021). A site's number counts its element's sites in the structure's order.", "The isomer shift is against InSb, from the density at the nucleus by a straight line that is fitted to the measured shifts of 16 sites. In our tests that line put InSb itself at +0.47 mm/s, and not at zero. How well it ranks similar crystals hasn't been tested.", "Spin–orbit coupling is left out, which can move the gradients at and beside Sn and Sb. In our tests it moved some heavy elements' by next to nothing, and Bi's in Bi₂Se₃ by over half."], "structure": {"cell": {"a": 14.724, "b": 6.203, "c": 6.428}, "sites": [["La", "4d", 0.1717, 0.0003, 0.25], ["Sn", "4c", 0.3902, 0.25, 0], ["Sb", "4c", 0.0002, 0.25, 0], ["Sb", "4d", 0.2381, 0.5031, 0.25], ["Sb", "4d", 0.4001, 0.8015, 0.25]], "relaxed_in": "r²SCAN+rVV10", "starting_structure": "a calculated one from the Alexandria database"}, "values": {"sites": {"Sb1": {"isomer_shift_mm_per_s": -1.09, "quadrupole_coupling_mm_per_s": 16.41, "Vzz_1e21_V_per_m2": -37.4, "asymmetry": 0.0, "Vzz_axis": "along a"}, "Sb2": {"isomer_shift_mm_per_s": -0.26, "quadrupole_coupling_mm_per_s": -10.91, "Vzz_1e21_V_per_m2": 24.9, "asymmetry": 0.37, "Vzz_axis": "at 29° to its shortest bond (to Sb)"}, "Sb3": {"isomer_shift_mm_per_s": -3.23, "quadrupole_coupling_mm_per_s": 8.82, "Vzz_1e21_V_per_m2": -20.1, "asymmetry": 0.63, "Vzz_axis": "at 76° to its shortest bond (to Sb)"}}, "mean_isomer_shift_mm_per_s": -1.53}, "ground_state": {"method": "r²SCAN+rVV10", "program": "dft", "energy_above_hull_meV_per_atom": 101, "magnetic_order": "none"}, "notes_on_the_results": {"notes": ["By Löwdin's projections, Sb1's valence shell holds 1.66 s and 3.38 p electrons, of which the p orbital along the axis of Vzz holds 1.36 electrons, and the two across it 1.01 each on average; Sb2's valence shell holds 1.61 s and 3.50 p electrons, of which the p orbital along the axis of Vzz holds 1.02 electrons, and the two across it 1.24 each on average; Sb3's valence shell holds 1.82 s and 3.18 p electrons, of which the p orbital along the axis of Vzz holds 1.19 electrons, and the two across it 1.00 each on average. These counts move charge from anions to cations, so they compare only between sites with like neighbours, and to about 0.03 electron. In our tests such counts followed large changes of a gradient, but not always those of about 10%. In a few test crystals an s electron was worth about −19 mm/s of shift, and a p electron +1."]}, "run_times": {"this_property": ["r²SCAN+rVV10 single point with electric field gradients, 2 runs (20 atoms): 43 s (168 k-points) and 68 s (300 k-points) on 16 vCPUs (Intel Xeon).", "r²SCAN+rVV10 single point (20 atoms, 168 k-points): 56 s on 16 vCPUs (Intel Xeon).", "Together these used 45 vCPU-minutes."]}}